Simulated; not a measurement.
{"material": "amorphous Zr₉₃Hf₇ oxide", "nominal_atomic_percent": {"Hf": 2.33, "O": 66.67, "Zr": 31.0}, "how_its_cells_were_made": "The learned potential PET-MAD-S 1.6 cooled 6 melts of about 100 atoms (starting temperature 3700 to 4400 K) at 81 to 97 K/ps, with its pressure corrected to DFT's, to 45% of their starting temperature, and then to 300 K in a few ps. VASP, in r²SCAN+rVV10 without spin, then relaxed each glass's atoms and volume at 0 K. Springs kept the hot anions from pairing. So fast a quench leaves more disorder than a real glass has, and the composition may really crystallise or unmix.", "cell": "Number 2 of 6. One cell's values scatter about the glass's.", "atoms_in_the_cell": {"Hf": 3, "O": 68, "Zr": 31}, "structure": {"method": "A learned potential's quench, last relaxed in r²SCAN+rVV10 by our DFT code.", "cubic_cell_side_angstrom": 10.797, "positions_angstrom": {"Hf": [[10.65, 9.04, 6.48], [9.54, 4.29, 10.06], [1.23, 3.14, 1.68]], "O": [[0.55, 8.14, 4.57], [4.88, 4.04, 3.34], [5.19, 7.93, 8.23], [0.09, 1.39, 1.92], [3.01, 6.34, 7.78], [5.33, 6.76, 2.09], [5.74, 10.21, 1.91], [0.03, 4.85, 5.95], [7.45, 2.38, 7.04], [2.33, 7.77, 2.25], [7.7, 7.15, 7.91], [4.39, 3.0, 0.66], [1.05, 10.34, 5.52], [0.66, 7.71, 10.68], [4.96, 2.75, 6.07], [4.66, 8.65, 3.55], [0.68, 7.08, 6.82], [0.84, 1.09, 7.87], [8.27, 7.05, 10.65], [7.34, 0.9, 3.62], [1.14, 10.18, 3.05], [10.74, 4.67, 0.87], [10.3, 8.32, 1.82], [5.08, 5.44, 10.38], [9.61, 0.36, 3.91], [10.45, 5.77, 8.93], [1.99, 1.99, 5.58], [4.64, 0.15, 10.56], [2.36, 9.2, 7.9], [1.6, 2.26, 10.69], [6.04, 8.31, 5.7], [9.13, 7.86, 5.81], [8.09, 9.49, 9.24], [4.96, 1.45, 3.48], [8.98, 10.32, 6.62], [0.39, 3.31, 3.55], [5.4, 5.4, 7.75], [2.6, 2.07, 2.79], [0.08, 5.96, 3.38], [7.46, 3.34, 4.72], [10.29, 3.14, 8.61], [5.81, 8.5, 10.6], [8.26, 6.07, 3.67], [3.01, 7.46, 5.29], [3.71, 10.48, 5.14], [2.76, 4.69, 5.04], [3.86, 0.61, 8.1], [7.63, 8.67, 3.56], [8.5, 10.24, 0.85], [6.01, 10.25, 8.4], [2.47, 4.85, 1.91], [2.3, 3.64, 7.9], [10.01, 2.35, 5.55], [10.36, 8.44, 8.44], [6.57, 4.26, 1.44], [9.34, 2.34, 0.01], [8.71, 3.06, 2.67], [6.52, 0.11, 6.0], [0.23, 10.32, 10.53], [5.74, 5.75, 5.25], [3.19, 10.22, 1.92], [8.39, 4.96, 6.29], [6.95, 1.48, 9.47], [2.25, 5.78, 10.19], [5.09, 3.11, 8.79], [3.04, 8.73, 10.62], [7.62, 4.61, 9.57], [6.7, 1.65, 1.17]], "Zr": [[3.6, 2.97, 4.58], [5.77, 1.42, 7.76], [9.46, 8.65, 10.45], [6.58, 6.72, 9.59], [2.44, 0.3, 6.82], [6.42, 7.1, 3.86], [1.36, 9.43, 1.16], [4.62, 6.93, 6.54], [0.67, 3.1, 6.96], [9.47, 6.31, 7.22], [4.52, 8.62, 1.42], [8.3, 1.19, 5.46], [4.12, 9.52, 9.07], [1.12, 6.29, 1.32], [6.76, 10.53, 10.57], [4.54, 4.94, 1.56], [9.43, 4.22, 4.25], [2.56, 9.1, 4.09], [6.55, 4.17, 6.48], [6.58, 2.88, 2.96], [1.4, 6.14, 5.05], [0.62, 1.18, 3.99], [1.42, 7.22, 8.81], [7.31, 9.15, 7.23], [4.27, 1.11, 1.54], [0.12, 1.41, 9.8], [3.62, 4.73, 8.89], [8.89, 1.09, 2.02], [5.73, 10.34, 4.13], [9.51, 7.75, 3.59], [6.33, 3.18, 10.45]]}}, "density": {"method": "The volume that VASP's r²SCAN+rVV10 gave after the learned potential's quench.", "known_error": "It was 4% from the measured density (root mean square) in 45 oxide glasses and dense films.", "g_per_cm3": 5.87}, "thermal_conductivity": {"method": "Calculated by the harmonic theory of Allen and Feldman, in r²SCAN+rVV10 without spin, by our plane-wave PAW DFT code. That relaxed the cell's atoms again at its volume, to 0.003 eV/Å, and found its force constants by perturbation theory, at 500 eV and Γ. They were interpolated to 4×4×4 wavevectors, with the long-ranged forces of the Born charges. A mode's diffusivity sums its couplings to the others by the heat flux, and we gave that sum's delta function a Gaussian's standard deviation of 1.1 meV, which is four spacings of the lower half of the modes. The modes have Bose–Einstein statistics, and the structure is frozen at every temperature. Anharmonicity, the long free paths of sound waves, any electrons' heat and a film's interfaces are left out.", "known_error": "It usually reads low, and it failed its check on films. For about 55 bulk oxide glasses at room temperature, it gave a median 0.8 of the measured value, and 0.65 to 1.1 for eight in ten. About a quarter of those were measured as diffusivities, which we multiplied by our own heat capacities. For 19 oxide and nitride films the median was 0.8 too, but that range was 0.5 to 1.6, and it predicted the changes between one laboratory's films no better than assuming none. In–Zn and In–Ga–Zn oxides read 0.45 to 0.75, and no oxide of Hf or Zr could be checked. Other temperatures are nearly unchecked, and the cold values can be much lower still, as Si₃N₄'s was at 100 K.", "at_300_k_w_per_m_k": 1.02, "along_x_y_and_z_at_300_k_w_per_m_k": [1.03, 1.01, 1.01], "by_temperature_w_per_m_k": {"100 K": 0.469, "150 K": 0.681, "200 K": 0.835, "250 K": 0.942, "300 K": 1.02, "400 K": 1.11, "500 K": 1.16, "600 K": 1.19}}, "dielectric_response": {"method": "Perturbation theory in r²SCAN+rVV10 by our DFT code, on a shifted 2×2×2 mesh, with the ions' part from the harmonic modes at Γ. One soft mode can dominate that part in a cell.", "known_error": "These weren't themselves checked against measurements. In 356 oxide cells both constants were a median 2% above those of a method in VASP, whose static constant erred by about 25% against measured oxides. That one was 1.6 to 1.8 times too high for five of nine films with much La or Zr, and only 0.4 to 0.6 of the four highest measured constants, those of Nb₂O₅, SrTa₂O₆, LaLuO₃ and a bismuth borate.", "electronic_dielectric_constant": 4.76, "static_dielectric_constant": 28.8, "mean_born_charges_e": {"Hf": 4.98, "O": -2.58, "Zr": 5.18}}, "run_times": ["r²SCAN+rVV10 relaxation, perturbation theory with a field and Allen–Feldman sums in our DFT code (102 atoms): 602 s on 16 vCPUs (AMD EPYC)."]}